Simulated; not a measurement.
{"formula": "BeGeAs2", "space_group": "I-42d", "property": "point defect", "of": {"defect": "Ge on As's site"}, "method": {"name": "HSE06 supercell at one k-point, with the atoms held where r²SCAN left them after a search in PBEsol, and corrected for its size", "program": "VASP 6.6.1, with our DFT code for the band gap and the permittivities, our DFT code for the step to the valence-band top, and pydefect 0.10.1 for the correction", "known_error": "This sort of defect wasn't checked systematically, but donors' levels deeper than 0.1 eV were 0.3 eV from measured ones on average, and anion vacancies' 0.5 eV. Any check of this hybrid's levels against measurement, here or in the notes, used r²SCAN's step from the supercell's highest filled level to the valence-band top. None was repeated with the hybrid's own step, which is used here. That step is calculated in our DFT code, and is taken to be the same in VASP."}, "notes": ["Charges from +1 to −1 were calculated, in a supercell of 48 atoms whose images lie 10.1 Å apart. There, at one mean-value k-point, away from Γ, VASP relaxed seven defect structures with PBEsol, and then, with r²SCAN, the best at each charge that the defect held. A relaxation stops, often at its first step in the second functional, once it is predicted to gain under 4 meV more in the first or 8 meV in the second, and that gain is counted. One that runs out of steps may have up to 50 meV left. The size correction (after Kumagai and Oba) uses a static permittivity of 12.1 to 12.3 by axis.", "Only the nearest neighbours are listed, so longer bonds may be left out."], "values": {"host_band_gap_eV": 1.3, "stable_charges": [0, -1], "transition_levels": [{"charges": "0/-1", "above_valence_band_eV": 0.2, "below_conduction_band_eV": 1.1}]}, "structure": {"cell": {"a": 5.4, "c": 10.849}, "sites": [["Be", "4a", 0, 0, 0], ["Ge", "4b", 0, 0, 0.5], ["As", "8d", 0.2217, 0.25, 0.125]], "relaxed_in": "r²SCAN", "starting_structure": "a calculated one from the Materials Project"}, "ground_state": {"method": "r²SCAN", "program": "our DFT code", "energy_above_hull_meV_per_atom": 0, "magnetic_order": "none"}, "notes_on_the_results": {"notes": ["VASP then ran HSE06 on three of the defect's structures and on the perfect cell, with the atoms held. Those are the states that were stable in r²SCAN or might become so, and the hybrid hasn't tested any other charge. The valence-band top is the perfect cell's highest level, moved by HSE06's own step from its k-point to the true top, and the gap of 1.3 eV is HSE06's by our DFT code. The step from the perfect cell's highest filled level to the valence-band top is 0.67 eV, by two HSE06 runs in our DFT code on r²SCAN's structures: the perfect supercell at its one k-point, and the crystal's own cell on a k-mesh. Having only one k-point shifts that level, usually downwards through the exact exchange, and counting the step from it cancels that error.", "As the Fermi level rises through the gap, the defect's charge goes from 0 to −1. (0/−1) lies 0.20 eV above the valence-band top and 1.10 eV below the conduction-band bottom. No positive state was found to be stable in the gap (though the crossing (+1/0) lies only 0.22 eV inside the valence band).", "Counting from the valence-band top, the study from r²SCAN's energies, in the same gap, has (0/−1) at 0.24 eV.", "At a charge of −1, it has 2 Be at 2.24 Å and 2 Ge at 2.42 Å, where As had 2 Be at 2.26 Å and 2 Ge at 2.43 Å. At a charge of 0, with one unpaired electron and 34% of the atoms' spin on one Ge, it has 2 Be at 2.27 to 2.36 Å and 2 Ge at 2.43 Å, where As had 2 Be at 2.26 Å and 2 Ge at 2.43 Å.", "The remaining notes are on the crystal's structure and ground state.", "At its size, the gap in r²SCAN is typically 20 to 40% too narrow, by our tests, and can be under half the real one."]}, "run_times": {"this_property": ["Our DFT code, r²SCAN single point (8 atoms, 75 k-points): 8 s on 4 vCPUs (AMD EPYC).", "Our DFT code, HSE06 single point with band energies (8 atoms, 5×5×5 k-mesh, bands at 4 k-points): 63 s on 16 vCPUs (AMD EPYC).", "Our DFT code, r²SCAN single point with band energies (8 atoms, 147 k-points, bands at 4 k-points): 8 s on 4 vCPUs (AMD EPYC).", "Our DFT code, r²SCAN DFPT Γ-point phonons, permittivity and Born charges with their ground state (8 atoms, 147 k-points, 8×8×8 k-mesh for the density and further k-points of its own for the field's response): 3.5 min on 4 vCPUs (Intel Xeon 6975P-C).", "pydefect, finite-size charge corrections, 10 runs: 2 to 3 s each on 4 vCPUs (Intel Xeon), summing to 21 s.", "Our DFT code, HSE06 single point of the perfect supercell for the step to the valence-band top (48 atoms, 1 k-point): 16 s on 16 vCPUs (Intel Xeon).", "Our DFT code, HSE06 single point with band edges for the step to the valence-band top (8 atoms, 125 k-points): 17 s on 16 vCPUs (Intel Xeon).", "Its runs, timed or not, include those on the perfect crystal, and the semilocal search for the defect's structures."]}}